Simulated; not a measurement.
{"formula": "SrMgPt2Al2", "space_group": "P-3m1", "property": "plasma frequency and Fermi velocity", "method": {"name": "r²SCAN", "program": "The DFT code and BoltzTraP2 26.3.1", "known_error": "In our tests on 28 metals, its plasma frequencies missed the measured ones by 13% in the median and were mostly too high, most of all in the magnets Fe and FeSn, at 1.7 and 2.6 times the measured."}, "notes": ["BoltzTraP2 interpolated the bands from 1412 irreducible k-points. The sums over the Fermi surface are at 300 K, without spin–orbit coupling. The plasma frequency is Drude's, unscreened. All electrons are taken to have one mean free path λ, which isn't calculated. Correlations that make electrons heavier are left out."], "structure": {"cell": {"a": 4.393, "c": 7.331}, "sites": [["Sr", "1a", 0, 0, 0], ["Mg", "1b", 0, 0, 0.5], ["Pt", "2d", "1/3", "2/3", 0.317], ["Al", "2d", "1/3", "2/3", 0.6741]], "relaxed_in": "r²SCAN", "starting_structure": "a calculated one from the Alexandria database"}, "values": {"plasma_frequency_eV": 5.71, "rms_fermi_velocity_1e5_m_per_s": 7.66, "resistivity_times_mean_free_path_1e-16_ohm_m2": 12.4, "lowest_plasma_frequency_eV": 2.83, "highest_plasma_frequency_eV": 6.7, "resistivity_times_mean_free_path_along_best_axis_1e-16_ohm_m2": 9.35, "resistivity_times_mean_free_path_along_worst_axis_1e-16_ohm_m2": 36.3}, "ground_state": {"method": "r²SCAN", "program": "dft", "energy_above_hull_meV_per_atom": 0, "magnetic_order": "none"}, "notes_on_the_results": {"notes": ["The plasma frequency is 6.70 eV in the ab plane and 2.83 along c, with a root mean square of 5.71. On their own k-mesh, these sums have 0.43 states per eV and atom at the Fermi level.", "The resistivity times λ is 9.35 × 10⁻¹⁶ Ω m² in the ab plane and 36.3 along c, with a harmonic mean of 12.4."]}, "run_times": {"this_property": ["r²SCAN single point with band energies, 2 runs (6 atoms, 450 k-points): 14 s (bands at 82 k-points) and 20 s (bands at 211 k-points) on 4 vCPUs (AMD EPYC).", "r²SCAN single point with band energies, 5 runs (6 atoms, 450 k-points): from 9 s (bands at 320 k-points) to 17 s (bands at 1,412 k-points) on 16 vCPUs (AMD EPYC), summing to 60 s.", "BoltzTraP2, band interpolation and Boltzmann transport, 4 runs (6 atoms, 4 bands): from 7 s (82 irreducible k-points) to 18 s (1,412 irreducible k-points) on 4 vCPUs (AMD EPYC), summing to 43 s.", "Together these used 21 vCPU-minutes."]}}